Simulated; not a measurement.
{"formula": "BaSr2Si3O9", "space_group": "P-1", "property": "lattice thermal conductivity", "of": {"temperature_K": 600}, "method": {"name": "the phonons' Boltzmann equation with three-phonon, four-phonon and isotope scattering, and wave-like tunnelling between branches, on forces from r²SCAN", "program": "The DFT code, phono3py 4.13 and FourPhonon 1.3, with our own scripts for the force constants", "known_error": "In our test of r²SCAN near 300 K on 7 crystals with such strongly damped phonons, it was typically a factor of 1.4 from the measured value, and mostly too low."}, "notes": ["Ba and Sr are ordered here on sites with like surroundings, over which a real sample may mix them at random. The conductivity is the ordered model's. Scattering by disorder is left out, so the disordered alloy's may be several times lower, above all where it mixes unlike masses.", "The conductivity is a mean over directions, for the perfect lattice as it is at 0 K, whether or not that survives to this temperature.", "The force constants were fitted to the forces in 142 randomly displaced supercells, with Born charges found by perturbation theory with r²SCAN.", "The strongest bonds set the cubic forces' share, which says little of a loosely held atom.", "The carriers' medians are weighted by the heat that each mode carries, and that of the free path needn't be the product of the other two. These medians follow whichever modes still carry the heat, so more scattering can raise them.", "Branches are counted from the lowest at each wavevector.", "The phonons' mesh has 245 wavevectors, and a listed mode's share of the heat is that of all its equivalent wavevectors together. The modes nearest Γ also stand for the longer waves that the mesh misses, so their shares, and those of the lowest frequencies, depend on the mesh. The four-phonon rates are sampled at random, so the lifetime and share of a mode that is scattered mostly that way can be far off.", "Tunnelling between branches is in the conductivity, and is left out of the shares of the heat and of the medians.", "An element's sites are numbered in the order in which the structure lists them.", "Wavevectors q are in the reciprocal axes of the conventional cell.", "The remaining notes are on the crystal's structure and ground state.", "The gap in r²SCAN is typically 20 to 30% too narrow, by our tests."], "caution": "Some of these results are doubtful; see the notes after them.", "structure": {"cell": {"a": 6.93, "b": 6.949, "c": 9.882, "alpha": 82.87, "beta": 69.8, "gamma": 77.03}, "sites": [["Ba", "2i", 0.1932, 0.0617, 0.1529], ["Sr", "2i", 0.2548, 0.736, 0.5019], ["Sr", "2i", 0.4307, 0.571, 0.831], ["Si", "2i", 0.013, 0.5597, 0.2025], ["Si", "2i", 0.2233, 0.2293, 0.5238], ["Si", "2i", 0.3415, 0.1058, 0.7853], ["O", "2i", 0.0029, 0.3526, 0.6421], ["O", "2i", 0.109, 0.2431, 0.8734], ["O", "2i", 0.1147, 0.6173, 0.761], ["O", "2i", 0.1532, 0.1209, 0.4207], ["O", "2i", 0.2496, 0.4932, 0.1012], ["O", "2i", 0.3081, 0.0535, 0.6361], ["O", "2i", 0.3824, 0.9149, 0.8875], ["O", "2i", 0.3903, 0.3684, 0.4488], ["O", "2i", 0.4764, 0.7708, 0.2482]], "relaxed_in": "r²SCAN", "starting_structure": "a guess, made by putting other elements into another crystal's structure, and relaxing or resizing it with learned potentials"}, "values": {"conductivity_W_per_m_K": 1.0, "conductivity_by_axis_W_per_m_K": {"a": 1.0, "b": 1.0, "c": 1.0}, "principal_conductivities_W_per_m_K": [0.88, 1.0, 1.2], "isotopically_pure_conductivity_W_per_m_K": 1.0, "conductivity_in_100_nm_grains_W_per_m_K": 0.95, "conductivity_by_axis_within_one_100_nm_grain_W_per_m_K": {"a": 0.94, "b": 0.93, "c": 0.96}, "frequency_below_which_heat_is_carried_in_100_nm_grains_cm-1": {"50%": 62, "90%": 461}, "percent_of_heat_by_the_lowest_three_branches_in_100_nm_grains": 49, "lattice_thermal_diffusivity_mm2_per_s": 0.41, "isochoric_heat_capacity_MJ_per_m3_K": 2.54, "heat_carriers": {"median_free_path_nm": 4.3, "median_speed_km_per_s": 2.4, "median_lifetime_ps": 1.8, "percent_of_heat_capacity_that_carries_half_the_heat": 0.57}, "frequency_below_which_heat_is_carried_cm-1": {"50%": 50, "90%": 362}, "percent_of_heat_by_frequency_cm-1": {"0 to 100": 73, "100 to 200": 12, "200 to 300": 3, "300 to 400": 2, "400 to 500": 2, "500 to 600": 1, "600 to 700": 1, "700 to 800": 1, "over 800": 5}, "percent_of_heat_by_branch": {"1": 17, "2": 27, "3": 11, "4": 4, "5": 5, "6": 2, "7 to 90": 33}, "modes_that_carry_the_most_heat": [{"branch": 2, "at": "q = (1/7, 0, 0)", "equivalent_wavevectors": 2, "frequency_cm-1": 24, "speed_km_per_s": 3.6, "lifetime_ps": 16, "percent_of_heat": 5.3}, {"branch": 2, "at": "q = (0, 0, 1/5)", "equivalent_wavevectors": 2, "frequency_cm-1": 19, "speed_km_per_s": 2.6, "lifetime_ps": 25, "percent_of_heat": 4.0}, {"branch": 2, "at": "q = (0, 1/7, 0)", "equivalent_wavevectors": 2, "frequency_cm-1": 22, "speed_km_per_s": 2.9, "lifetime_ps": 17, "percent_of_heat": 3.6}, {"branch": 1, "at": "q = (0, 1/7, 0)", "equivalent_wavevectors": 2, "frequency_cm-1": 18, "speed_km_per_s": 2.7, "lifetime_ps": 16, "percent_of_heat": 2.9}, {"branch": 2, "at": "q = (1/7, 0, 1/5)", "equivalent_wavevectors": 2, "frequency_cm-1": 30, "speed_km_per_s": 3.6, "lifetime_ps": 7.5, "percent_of_heat": 2.5}, {"branch": 3, "at": "q = (1/7, 0, 0)", "equivalent_wavevectors": 2, "frequency_cm-1": 41, "speed_km_per_s": 4.7, "lifetime_ps": 4.4, "percent_of_heat": 2.4}, {"branch": 1, "at": "q = (0, 0, 1/5)", "equivalent_wavevectors": 2, "frequency_cm-1": 18, "speed_km_per_s": 2.5, "lifetime_ps": 15, "percent_of_heat": 2.2}, {"branch": 2, "at": "q = (1/7, 1/7, 0)", "equivalent_wavevectors": 2, "frequency_cm-1": 29, "speed_km_per_s": 2.9, "lifetime_ps": 10, "percent_of_heat": 2.0}], "heat_capacity_weighted_anharmonic_linewidth_percent_of_frequency": 5.1, "cubic_forces_at_classical_thermal_displacements_percent_of_harmonic": 20, "four_phonon_percent_of_heat_carrying_phonons_scattering": 16, "tunnelling_percent_of_conductivity": 45}, "ground_state": {"method": "r²SCAN", "program": "dft", "energy_above_hull_meV_per_atom": 2, "magnetic_order": "none"}, "notes_on_the_results": {"notes": ["The direction of the lowest principal value lies 40° from b.", "The conductivity would be 12% higher without four-phonon scattering, and unchanged in the relaxation-time approximation.", "Our own correction for the longest sound waves, which phono3py's mesh samples poorly, gives 9% of the conductivity.", "The grains' walls are taken to scatter every phonon. The conductivity in grains includes 0.46 W/(m K) of tunnelling, which was calculated again with the walls' scattering added to the modes' widths. The values by axis within one grain include tunnelling.", "Tunnelling isn't calculated again for the mean values without four-phonon scattering and with one isotope of each element, but is held at 0.46 W/(m K).", "By the fitted force constants, the lowest optical mode at Γ is 47 cm⁻¹, moving the atoms mostly along b, with 86% of its kinetic energy on Ba; and the lowest mode of the waves that double the cell, at q = (0, 0, 1/2), is 35 cm⁻¹, with 34% of its kinetic energy on Sr (23% on Sr1 and 11% on Sr2), 29% on Ba, 23% on O and 14% on Si. Under 40 cm⁻¹ the fit can be off by tens of cm⁻¹, and can hide a weak instability. A mode can be low because its atoms are heavy, so these shares needn't show which atom is held most loosely.", "At 600 K its phonons are strongly damped. Heat then also shifts their frequencies, which is left out, and can change the value by a third or more.", "A separate calculation of its harmonic spectrum, by frozen waves, found no imaginary mode at its own wavevectors."]}, "run_times": {"this_property": ["Drawing of randomly displaced supercells: 6 s on 4 vCPUs (AMD EPYC).", "r²SCAN single point, 142 runs: from 7 s (120 atoms, 2 k-points) to 47 s (150 atoms, 6 k-points) on 16 vCPUs, summing to 36 min.", "r²SCAN single point, 4 runs (90 atoms, 2 k-points): 21 to 24 s each on 4 vCPUs (Intel Xeon), summing to 89 s.", "r²SCAN DFPT permittivity and Born charges with their ground state (30 atoms, 24 k-points, further k-points of its own for the field's response): 33 s on 16 vCPUs (AMD EPYC).", "phono3py and FourPhonon, phonon Boltzmann transport with three-phonon scattering and randomly sampled four-phonon processes, after a fit of force constants to given forces (30 atoms, 245 three-phonon q-points): 26 min on 32 vCPUs (AMD EPYC).", "Together these used 24 vCPU-hours."]}}